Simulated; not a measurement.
{"material": "ScRe₂ on 4H-SiC(000-1)", "family": "contacts to silicon carbide", "design": {"semiconductor": "4H-SiC", "face": "(000-1)", "contact": "ScRe2"}, "name": "ScRe₂ on 4H-SiC(000-1)", "semiconductor": "4H-SiC", "semiconductor_face": "(000-1)", "contact": "ScRe2", "contact_structure": "relaxed from COD 1522214", "contact_space_group": "P6_3/mmc", "spin": "none, so any magnetic order is left out", "terminating_element": null, "segregated_element": null, "method": "Periodic cells of alternating semiconductor and contact, each with two interfaces and its own orientation of the contact, which takes the strain. The learned potential PET-MAD chose each cell's endings and arrangement. Our DFT code then relaxed all but the semiconductor's middle in r²SCAN (PAW, 480 eV). A barrier joins r²SCAN's Fermi level to the bulk's HSE06 band edges through the electrostatic potential in that middle, with spin–orbit coupling in the valence edge. It is the named face's, and the interface energy is the mean of that face's and the opposite one's. The interface energy is against the bulk semiconductor and the strained contact, whose strain energy is the learned potential's, at the chemical potentials given, which are in the middle of any range that is left free, and against the pure element for any added atoms. That with no reservoir has each cell at the potentials that favour it least, of those that the two crystals allow. A relaxation has settled once its forces are under 0.12 eV/Å and the next step promises under 0.03 eV, or once they are under 0.35 eV/Å and two steps have gained under 0.03 eV.", "check_against_measurements": {"summary": "This method failed its comparison with measurements on such contacts. Against 8 published barriers of cleanly laid or reacted contacts on bare 6H-SiC, it was 0.39 eV off (root mean square), and 0.18 eV too high on average. Seven more, on oxygen-covered 3C-SiC, were 0.71 eV too low. Over all 15, the difference between two contacts was 0.51 eV off, which is worse than the 0.41 eV of predicting none, and had the right sign in only 12 of 23 pairs that differ by 0.2 eV or more. Most compounds, and interface energies, are unchecked. The calculated gaps are 0.11 to 0.14 eV under the measured ones in Hara's thesis (Kyoto University). So these values are this method's, and aren't known to be a real contact's.", "properties": {}}, "notes": ["with one cell, the barrier is that of the arrangement found, and another search could give a different one", "on this polar face the barrier is rough, as the potential's slope in the semiconductor's middle is followed in a straight line to the face", "every interface is clean and at 0 K; the search lets the outer 3 to 4 Å of each crystal mix, which for a reactive metal can take up most or all of the contact, as that may be only 11 Å thick", "the search is short and can miss the lowest arrangement, and the barriers have no image lowering or band bending", "the k-mesh is shifted to leave out the zone's centre, so states at a band's very edge aren't sampled; a negative barrier means that the Fermi level lies in the band, and its size is rough", "VASP supplied the band edges' small steps from the k-mesh to the true extrema, and the spin–orbit shift", "the search could add or remove outer atoms, so the element that meets the contact needn't be the one that usually ends this face"], "electron_barrier_eV": 0.97, "hole_barrier_eV": 2.16, "hse06_band_gap_eV": 3.14, "interface_energy_J_per_m2": 0.94, "interface_energy_with_no_reservoir_J_per_m2": 1.22, "values_are": "means over the cells", "cells_without_a_result": 0, "barrier_standard_error_eV": 0.27, "barrier_standard_error_is": "from the 0.27 eV by which such a contact's cells usually scatter", "chemical_potentials_against_the_elements_eV": {"Si": -0.36, "C": -0.36, "Sc": -0.59, "Re": -0.3}, "cells": [{"contact_face": "(0001)", "contact_strains_percent": [1.2, 1.2], "area_angstrom2": 24.6, "formula": "C27Re17Sc10Si27", "electron_barrier_eV": 0.97, "hole_barrier_eV": 2.16, "interface_energy_J_per_m2": 0.94, "rough_electron_barrier_at_the_opposite_face_eV": 0.89, "k_mesh": [6, 6, 1], "largest_force_eV_per_angstrom": 0.209, "relaxation_settled": true, "thickest_mixed_layer_angstrom": 0.0, "contact_atoms": 27, "contact_atoms_over_3.6_angstrom_from_the_semiconductors": 21, "structure_from_the_learned_potential": {"lattice_angstrom": [[4.614, 2.664, 0.0], [-4.614, 2.664, 0.0], [1.447, 0.936, 41.563]], "species": ["Re", "Re", "Re", "Sc", "Sc", "Re", "Si", "Si", "Si", "C", "C", "C", "Si", "Si", "Si", "C", "C", "C", "Si", "Si", "Si", "C", "C", "C", "Si", "Si", "Si", "C", "C", "C", "Si", "Si", "Si", "C", "C", "C", "Si", "Si", "Si", "C", "C", "C", "Si", "Si", "Si", "C", "C", "C", "Si", "Si", "Si", "C", "C", "C", "Si", "Si", "Si", "C", "C", "C", "Sc", "Re", "Sc", "Re", "Re", "Re", "Sc", "Re", "Sc", "Re", "Re", "Re", "Sc", "Re", "Sc", "Re", "Re", "Re", "Sc", "Re", "Sc"], "cartesian_positions_angstrom": [[-1.536, 3.556, -14.585], [-3.821, 2.225, -14.585], [0.776, 2.204, -14.596], [3.08, 3.555, -12.903], [-3.076, 3.555, -12.308], [-0.0, 3.558, -12.197], [4.567, 2.647, -10.367], [-1.495, 2.634, -10.369], [1.544, 2.718, -10.367], [-3.075, 3.553, -9.816], [-0.001, 3.555, -9.736], [-1.538, 0.89, -9.733], [-3.077, 3.555, -7.89], [-1.538, 0.891, -7.846], [-0.001, 3.555, -7.848], [-1.543, 4.439, -7.259], [-3.078, 1.784, -7.259], [0.005, 1.778, -7.258], [0.004, 1.776, -5.349], [1.538, 4.445, -5.35], [-1.541, 4.439, -5.35], [1.538, 0.889, -4.724], [-1.537, 0.889, -4.73], [0.0, 3.553, -4.729], [1.538, 0.888, -2.832], [-1.538, 0.888, -2.832], [0.0, 3.552, -2.832], [-1.538, 2.664, -2.209], [0.0, 0.0, -2.209], [1.538, 2.664, -2.209], [-1.538, 2.664, -0.315], [0.0, 0.0, -0.315], [1.538, 2.664, -0.315], [1.538, 0.888, 0.315], [-1.538, 0.888, 0.315], [0.0, 3.552, 0.315], [1.538, 0.888, 2.203], [-1.538, 0.888, 2.203], [0.0, 3.552, 2.203], [0.0, 1.776, 2.826], [1.538, 4.44, 2.826], [-1.538, 4.44, 2.826], [-0.0, 1.775, 4.718], [1.537, 4.439, 4.718], [-1.538, 4.439, 4.718], [1.537, 0.886, 5.356], [-1.539, 0.887, 5.356], [0.0, 3.551, 5.357], [-1.538, 0.886, 7.232], [-0.0, 3.549, 7.234], [1.536, 0.885, 7.233], [-1.536, 2.663, 7.862], [1.538, 2.656, 7.865], [-0.004, -0.001, 7.867], [-1.546, 2.686, 9.743], [1.568, 2.664, 9.746], [-0.008, 5.3, 9.75], [-1.542, 0.892, 10.403], [0.009, 3.552, 10.405], [-3.07, 3.539, 10.407], [0.012, 1.783, 11.892], [-3.021, 1.786, 12.116], [3.062, 1.78, 12.468], [-1.607, 1.798, 14.216], [0.649, 3.103, 14.245], [0.649, 0.519, 14.277], [2.986, 1.81, 15.791], [1.477, 4.476, 16.356], [-0.076, 1.815, 16.86], [2.259, 3.097, 18.479], [-0.139, 4.479, 18.482], [-2.357, 3.194, 18.485], [-0.078, 1.817, 20.099], [1.462, 4.48, 20.61], [3.0, 1.819, 21.093], [0.659, 3.094, 22.71], [-1.549, 1.822, 22.712], [0.666, 0.542, 22.713], [2.999, 1.819, 24.343], [1.46, 4.48, 24.813], [-0.077, 1.819, 25.398]]}, "structure_relaxed_in_r2scan": {"lattice_angstrom": [[4.614, 2.664, 0.0], [-4.614, 2.664, 0.0], [1.516, 0.92, 41.548]], "species": ["Re", "Re", "Re", "Sc", "Sc", "Re", "Si", "Si", "Si", "C", "C", "C", "Si", "Si", "Si", "C", "C", "C", "Si", "Si", "Si", "C", "C", "C", "Si", "Si", "Si", "C", "C", "C", "Si", "Si", "Si", "C", "C", "C", "Si", "Si", "Si", "C", "C", "C", "Si", "Si", "Si", "C", "C", "C", "Si", "Si", "Si", "C", "C", "C", "Si", "Si", "Si", "C", "C", "C", "Sc", "Re", "Sc", "Re", "Re", "Re", "Sc", "Re", "Sc", "Re", "Re", "Re", "Sc", "Re", "Sc", "Re", "Re", "Re", "Sc", "Re", "Sc"], "cartesian_positions_angstrom": [[-1.57, 3.558, -14.585], [-3.826, 2.245, -14.585], [0.777, 2.187, -14.585], [3.078, 3.553, -13.002], [-3.077, 3.552, -12.287], [0.002, 3.55, -12.256], [4.547, 2.648, -10.389], [-1.489, 2.615, -10.388], [1.557, 2.73, -10.387], [-3.075, 3.552, -9.818], [0.0, 3.553, -9.746], [-1.538, 0.889, -9.7], [-3.074, 3.552, -7.908], [-1.538, 0.889, -7.838], [-0.001, 3.552, -7.86], [-1.541, 4.433, -7.246], [-3.082, 1.784, -7.247], [0.01, 1.776, -7.248], [0.002, 1.777, -5.35], [1.539, 4.446, -5.35], [-1.54, 4.433, -5.349], [1.535, 0.891, -4.718], [-1.538, 0.884, -4.724], [0.004, 3.553, -4.722], [1.538, 0.888, -2.832], [-1.538, 0.888, -2.832], [0.0, 3.552, -2.832], [-1.538, 2.664, -2.209], [0.0, 0.0, -2.209], [1.538, 2.664, -2.209], [-1.538, 2.664, -0.315], [0.0, 0.0, -0.315], [1.538, 2.664, -0.315], [1.538, 0.888, 0.315], [-1.538, 0.888, 0.315], [0.0, 3.552, 0.315], [1.538, 0.888, 2.203], [-1.538, 0.888, 2.203], [0.0, 3.552, 2.203], [0.0, 1.776, 2.826], [1.538, 4.44, 2.826], [-1.538, 4.44, 2.826], [-0.003, 1.776, 4.722], [1.536, 4.442, 4.721], [-1.537, 4.439, 4.722], [1.537, 0.89, 5.351], [-1.542, 0.889, 5.351], [0.001, 3.552, 5.355], [-1.541, 0.89, 7.239], [-0.002, 3.554, 7.242], [1.535, 0.888, 7.239], [-1.536, 2.668, 7.863], [1.536, 2.659, 7.86], [-0.008, 0.005, 7.862], [-1.559, 2.686, 9.758], [1.558, 2.669, 9.754], [-0.014, 5.306, 9.757], [-1.561, 0.9, 10.405], [0.013, 3.562, 10.405], [-3.082, 3.537, 10.403], [-0.006, 1.771, 11.894], [-3.094, 1.774, 12.123], [3.079, 1.781, 12.482], [-1.484, 1.796, 14.274], [0.756, 3.09, 14.26], [0.751, 0.5, 14.271], [3.069, 1.801, 15.826], [1.523, 4.464, 16.356], [-0.017, 1.803, 16.91], [2.312, 3.09, 18.493], [-0.076, 4.468, 18.495], [-2.305, 3.184, 18.496], [-0.022, 1.806, 20.092], [1.518, 4.469, 20.614], [3.063, 1.808, 21.141], [0.734, 3.091, 22.728], [-1.499, 1.808, 22.727], [0.736, 0.523, 22.728], [3.058, 1.808, 24.318], [1.514, 4.47, 24.854], [-0.025, 1.807, 25.384]]}}], "notes_on_the_results": {"notes": ["the search could add or remove atoms at the chemical potentials given, as if from a reservoir, and the interface energy includes what that gained; had the two crystals been their only source, with pure elements left over, the same cells would give 1.22 J/m², or less if those elements reacted in turn"]}, "run_times": ["structure search with the learned potential PET-MAD (81 atoms): 319 s on 16 vCPUs (AMD EPYC).", "r²SCAN relaxation in our DFT code (81 atoms): 329 s on 16 vCPUs (Intel Xeon).", "r²SCAN single point in our DFT code (81 atoms): 162 s on 16 vCPUs (AMD EPYC)."]}